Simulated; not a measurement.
{"formula": "AgNi2O4", "space_group": "R-3m", "property": "Bader charges", "method": {"name": "r²SCAN+U (U = 2.4 eV on Ni), with Bader's analysis of the density", "program": "our DFT code", "known_error": "In our tests on over 100 crystals, our DFT code's and VASP's mean charges of an element differed by 0.01 e in the median, and by about 0.3 e at most, in perchlorates, where our DFT code's match a calculation with all the electrons."}, "notes": ["Sites are numbered by element in the order of the structure's list, and are given only where an element's atoms differ by 0.05 e or more.", "A Bader charge is not an oxidation state: in a salt it's usually smaller, and in an alloy it also counts how the atoms share the space.", "Our own script averages the atoms' charges, and gives any maximum of the density on a bond between two like atoms of a non-metal or metalloid to those atoms.", "Electrons between the atoms, as in an electride, count as an atom's unless the density has a maximum there.", "The remaining notes are on the crystal's structure and ground state.", "r²SCAN+U can choose the wrong magnetic order, or give one to a crystal that really has none.", "With a U, an order of the d orbitals can distort a crystal far more than it really does."], "caution": "The crystal's structure or ground state is in some doubt; see the notes after the results.", "values": {"mean_charges_e": {"Ag": 0.93, "Ni": 1.44, "O": -0.95}, "charges_of_unlike_sites_e": {"Ni1": 1.52, "Ni2": 1.42}, "mean_basin_volumes_Å3": {"Ag": 17.0, "Ni": 7.8, "O": 10.7}}, "structure": {"cell": {"a": 6.025, "c": 14.41}, "sites": [["Ag", "6c", 0, 0, 0.3766], ["Ni", "3a", 0, 0, 0], ["Ni", "9d", 0.5, 0, 0.5], ["O", "6c", 0, 0, 0.2287], ["O", "18h", 0.1382, 0.8618, 0.0847]], "relaxed_in": "r²SCAN+U (U = 2.4 eV on Ni)", "starting_structure": "a calculated one from the Open Quantum Materials Database"}, "ground_state": {"method": "r²SCAN+U", "program": "our DFT code", "energy_above_hull_meV_per_atom": 90, "magnetic_order": "ferrimagnetic"}, "notes_on_the_results": {"notes": ["The remaining notes are on the crystal's structure and ground state.", "The crystal's relaxation began in space group Fd-3m with 14 atoms in the primitive cell, and didn't keep that symmetry.", "Another structure of this formula, one from our own calculations in space group P2/m, lies 38 meV per atom below the crystal.", "The crystal comes out as a metal with its U, which suits insulators: a U favours moments, and an order of charges or orbitals that would open a gap can be missed."]}, "run_times": {"this_property": ["Our DFT code, r²SCAN+U single point with Bader charges (14 atoms, 676 k-points, spin-polarised): 39 s on 16 vCPUs (AMD EPYC)."]}}